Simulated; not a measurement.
{"formula": "HfS2", "space_group": "P-3m1", "property": "band gap", "method": {"name": "HSE06, without phonons or spin–orbit coupling, but for the values that name the coupling", "program": "dft", "known_error": "In our tests on 150 semiconductors to which it gave 1 to 4 eV, HSE06 missed the measured gap by 0.3 eV on average, and was up to about 1 eV too narrow in ionic ones."}, "notes": ["HSE06's band edges were sought on its k-mesh, at points where the ground state's bands lie at or near their edges, and where its own levels pointed to a narrower gap. So a place that symmetry doesn't fix is usually taken from those bands, and is only rough.", "The change that spin–orbit coupling makes to the gap is from HSE06 made self-consistent with it.", "Coordinates of k are in the reciprocal axes of the conventional cell.", "The remaining notes are on the crystal's structure and ground state.", "A crystal with this formula and space group has been made, but this one began from another, predicted structure, and needn't have the same arrangement of atoms."], "caution": "The crystal's structure or ground state is in some doubt; see the notes after the results.", "structure": {"cell": {"a": 3.63, "c": 5.88}, "sites": [["Hf", "1a", 0, 0, 0], ["S", "2d", "1/3", "2/3", 0.2446]], "relaxed_in": "r²SCAN+rVV10", "starting_structure": "a guess, made by putting other elements into another crystal's structure, and relaxing or resizing it with learned potentials"}, "values": {"band_gap_eV": 1.86, "gap_type": "indirect", "valence_top_at": "near k = (0.07, 0.02, 0)", "conduction_bottom_at": "L", "least_direct_gap_eV": 2.78, "least_direct_gap_at": "near k = (0, 0.29, 0.26)", "band_gap_with_spin_orbit_eV": 1.85, "least_direct_gap_with_spin_orbit_eV": 2.77}, "measured": ["Measured: band gap 2.06 eV (20 K, transmittance and thermoreflectance).", "Measured: band gap 2.0 eV (1T layered).", "Measured: band gap 2.01 eV (CdI2-type layered hexagonal, single crystal, 300 K, optical absorption)."], "ground_state": {"method": "r²SCAN+rVV10", "program": "dft", "energy_above_hull_meV_per_atom": 0, "band_gap_eV": 1.33, "band_gap_with_spin_orbit_eV": 1.32, "magnetic_order": "none"}, "notes_on_the_results": {"notes": ["The remaining notes are on the crystal's structure and ground state.", "The crystal's relaxation began in space group P-3m1 with 9 atoms in the primitive cell, and ended within 0.03 Å of a smaller cell in that group.", "Only estimates put some other structures of this formula higher, so one may still be lower. They rest on stored DFT results in the DFT code's r²SCAN, shifted by a fit to the scale of the DFT code's r²SCAN+rVV10. Only the shift depends on structures that a learned potential relaxed."]}, "run_times": {"this_property": ["HSE06 single point with band energies, 2 runs (3 atoms): 6 s (75 k-points, bands at 3 k-points) and 11 s (288 k-points, bands at 5 k-points) on 16 vCPUs (AMD EPYC).", "HSE06+SOC single point with band energies (3 atoms, 75 k-points, bands at 3 k-points): 22 s on 16 vCPUs (AMD EPYC).", "Together these used 10 vCPU-minutes."]}}